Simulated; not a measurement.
{"formula": "CaTiIr2Si", "space_group": "I-4m2", "property": "electric field gradients and quadrupole couplings", "method": {"name": "r²SCAN", "program": "dft", "known_error": "These runs use's own PAW data, which differ from the ground state's."}, "notes": ["The gradients are for atoms at rest. Vzz is the tensor's principal value of largest size. A coupling is the size of eQVzz/h, for the isotope's tabulated quadrupole moment Q (Stone, IAEA, INDC(NDS)-0833, 2021).", "Spin–orbit coupling is left out, which can move the gradients at and beside Ir. In our tests it moved some heavy elements' by next to nothing, and Bi's in Bi₂Se₃ by over half."], "caution": "Some of these results are doubtful; see the notes after them.", "structure": {"cell": {"a": 4.01, "c": 11.163}, "sites": [["Ca", "2a", 0, 0, 0], ["Ti", "2c", 0, 0.5, 0.25], ["Ir", "4e", 0, 0, 0.3814], ["Si", "2d", 0, 0.5, 0.75]], "relaxed_in": "r²SCAN", "starting_structure": "a calculated one from the Open Quantum Materials Database"}, "values": {"sites": {"Ca": {"Vzz_1e21_V_per_m2": 3.65, "asymmetry": 0.0, "isotope": "43Ca", "quadrupole_coupling_size_MHz": 3.61, "highest_NQR_line_MHz": 0.773}, "Ti": {"Vzz_1e21_V_per_m2": 1.11, "asymmetry": 0.0, "isotope": "49Ti", "quadrupole_coupling_size_MHz": 6.6, "highest_NQR_line_MHz": 1.41}, "Ir": {"Vzz_1e21_V_per_m2": -32.5, "asymmetry": 0.69, "Vzz_axis": "along c (towards a neighbouring Ir)", "isotope": "191Ir", "quadrupole_coupling_size_MHz": 642, "highest_NQR_line_MHz": 345}, "Si": {"Vzz_1e21_V_per_m2": 0.84, "asymmetry": 0.0}}}, "ground_state": {"method": "r²SCAN", "program": "dft", "energy_above_hull_meV_per_atom": 69, "magnetic_order": "none"}, "notes_on_the_results": {"notes": ["By Löwdin's projections in the DFT code, Ir's d orbitals hold 8.10 electrons, and dxy + dx²−y² − (dxz + dyz)/2 − dz² is +0.15, with z along the axis of Vzz. These counts move charge from anions to cations, so they compare only between sites with like neighbours, and to about 0.03 electron. A positive imbalance makes Vzz more positive, but uneven p orbitals, which aren't counted, often outweigh it.", "The gradient at Ir is less sure than the known error says.", "At Ca, Ti and Si, a coarser mesh of k-points may change the gradient by up to a quarter, or by 0.04 × 10²¹ V/m² where it is small."]}, "run_times": {"this_property": ["r²SCAN single point with electric field gradients (5 atoms, 4,608 k-points): 37 s on 4 vCPUs (Intel Xeon).", "r²SCAN single point with electric field gradients on a coarser k-mesh as a check (5 atoms, 2,048 k-points): 14 s on 4 vCPUs (Intel Xeon).", "r²SCAN single point (5 atoms, 972 k-points): 16 s on 4 vCPUs (AMD EPYC).", "Together these used 4.5 vCPU-minutes."]}}